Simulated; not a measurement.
{"series": "Ge adatoms on faces of W", "what_changes": "the face", "about": "These values are gathered from the members' own records, and the series may have further members that aren't given here. A pair of members is compared in the methods that have both. The methods disagree on it if two put it in opposite orders, each by more than any stated margin, and it's otherwise too close to tell if one is within that margin. Signs are counted likewise. A percentage is null where the mean size is within the margin. Agreement between methods doesn't show that they're right.", "quantities": [{"quantity": "barrier for hopping, in the easiest direction, in eV", "methods_and_checks": ["Plane-wave PAW in the DFT code. Sites and paths were searched on a learned potential that was corrected to each member's first method, and were converged in every semilocal one, while any hybrid's values are single points. A barrier for hopping is the highest saddle on the lowest route that was found from the adatom's lowest site to a copy of it, less that site's energy. On flat faces, mostly of metals, r²SCAN+rVV10's barriers have a median error of 26% against 87 measurements, which misses our mark of 20%."], "members": [{"member": "W(100)", "note": "Its own record lists a doubt.", "r²SCAN+rVV10": 1.756, "PBEsol": 1.704, "RPBE": 1.489}, {"member": "W(110)", "r²SCAN+rVV10": 0.705, "PBEsol": 0.659, "RPBE": 0.586}, {"member": "W(211)", "note": "Its own record lists a doubt.", "PBEsol": 0.467, "r²SCAN+rVV10": 0.514, "RPBE": 0.426}], "agreement": {"margin": 0.02, "all methods": {"on_each_member's_sign": {"agree": 3, "disagree": 0}, "on_each_pair's_order": {"agree": 3, "disagree": 0}}, "PBEsol against r²SCAN+rVV10": {"on_each_member's_sign": {"agree": 3, "disagree": 0}, "on_each_pair's_order": {"agree": 3, "disagree": 0}, "mean_difference": -0.0483, "mean_absolute_difference_as_percent_of_the_mean_size": 4.9, "mean_absolute_difference_in_changes_between_members_as_percent_of_their_mean_size": 0.5}, "RPBE against r²SCAN+rVV10": {"on_each_member's_sign": {"agree": 3, "disagree": 0}, "on_each_pair's_order": {"agree": 3, "disagree": 0}, "mean_difference": -0.158, "mean_absolute_difference_as_percent_of_the_mean_size": 15.9, "mean_absolute_difference_in_changes_between_members_as_percent_of_their_mean_size": 14.4}}}, {"quantity": "adsorption energy, in eV", "methods_and_checks": ["Plane-wave PAW in the DFT code. Sites and paths were searched on a learned potential that was corrected to each member's first method, and were converged in every semilocal one, while any hybrid's values are single points. An adsorption energy is from the clean slab and the free atom, and is negative where the atom binds. Against 26 measured adsorption energies of metal atoms, nearly all on metals, r²SCAN+rVV10's median error is 26% (0.53 eV; always guessing the measured median gives 15%), and it binds too strongly in 21. That misses our mark of 10%."], "members": [{"member": "W(100)", "note": "Its own record lists a doubt.", "r²SCAN+rVV10": -6.512, "PBEsol": -6.487, "RPBE": -5.467}, {"member": "W(110)", "r²SCAN+rVV10": -5.462, "PBEsol": -5.489, "RPBE": -4.634}, {"member": "W(211)", "note": "Its own record lists a doubt.", "PBEsol": -5.96, "r²SCAN+rVV10": -5.899, "RPBE": -4.986}], "agreement": {"margin": 0.02, "all methods": {"on_each_member's_sign": {"agree": 3, "disagree": 0}, "on_each_pair's_order": {"agree": 3, "disagree": 0}}, "PBEsol against r²SCAN+rVV10": {"on_each_member's_sign": {"agree": 3, "disagree": 0}, "on_each_pair's_order": {"agree": 3, "disagree": 0}, "mean_difference": -0.021, "mean_absolute_difference_as_percent_of_the_mean_size": 0.6, "mean_absolute_difference_in_changes_between_members_as_percent_of_their_mean_size": 8.2}, "RPBE against r²SCAN+rVV10": {"on_each_member's_sign": {"agree": 3, "disagree": 0}, "on_each_pair's_order": {"agree": 3, "disagree": 0}, "mean_difference": 0.929, "mean_absolute_difference_as_percent_of_the_mean_size": 15.6, "mean_absolute_difference_in_changes_between_members_as_percent_of_their_mean_size": 20.7}}}]}